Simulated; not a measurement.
{"formula": "CuCr4VSe8", "space_group": "F-43m", "property": "piezoelectric response", "method": {"name": "r²SCAN, from the Berry phases and stresses of strained cells, the Born charges and the vibrations at Γ, at 0 K, with those charges from Berry phases, and with the electronic permittivity in HSE06, in its magnetic order", "program": "dft", "known_error": "In our tests of r²SCAN on three crystals like wurtzite, d₃₃ was 2 to 20% from the measured one, and a soft crystal's coefficients, or those whose electrons' and atoms' parts largely cancel, can be much further off; none of those tests was on a magnet."}, "notes": ["The coefficients are the independent ones of one domain, in Voigt's notation, with x along a and y in the plane of a and b. e is for a held strain, and d for a free crystal. Both change sign in the inverted crystal.", "The remaining notes are on the crystal's structure and ground state.", "r²SCAN can choose the wrong magnetic order, or give one to a crystal that really has none."], "caution": "Some of these results are doubtful; see the notes after them.", "structure": {"cell": {"a": 10.51}, "sites": [["Cu", "4a", 0, 0, 0], ["Cr", "16e", 0.6281, 0.6281, 0.6281], ["V", "4c", 0.25, 0.25, 0.25], ["Se", "16e", 0.3837, 0.3837, 0.3837], ["Se", "16e", 0.8671, 0.8671, 0.8671]], "relaxed_in": "r²SCAN", "starting_structure": "a calculated one from the Open Quantum Materials Database"}, "values": {"largest_longitudinal_e_C_per_m2": 0.1, "largest_longitudinal_d_pC_per_N": 1.4, "largest_shear_d_pC_per_N": 2.4, "size_of_hydrostatic_d_pC_per_N": 0.0, "largest_longitudinal_g_mV_m_per_N": 9.5, "largest_thickness_coupling_k2_percent": 0.1, "largest_shear_thickness_coupling_k2_percent": 0.1, "largest_clamped_film_e31f_C_per_m2": 0.1, "largest_harvesting_figure_GPa": 0.07, "e_C_per_m2": {"e14": 0.09}, "d_pC_per_N": {"d14": 2.4}, "elastic_constants_GPa": {"C11": 114, "C12": 62.3, "C44": 37.6}}, "ground_state": {"method": "r²SCAN", "program": "dft", "energy_above_hull_meV_per_atom": 19, "magnetic_order": "ferromagnetic"}, "notes_on_the_results": {"notes": ["Perturbation theory here doesn't take r²SCAN with spin, so the electronic permittivity, on which k² and g rest in part, is HSE06's. The DFT code puts the error of ε∞ from its k-points at 0.31, or 2.5% of its mean, which is within the 5% that we allow. In our tests HSE06's electronic permittivity was 5% below the measured one in MnO, and 7 to 25% below PBEsol+U's in four oxides.", "The longitudinal e is largest in size along [111], at +0.10 C/m². Of that, −0.14 comes from the electrons with the atoms held, and +0.24 from the atoms' shifts, to which the vibration at 285 cm⁻¹ (47% V, 34% Cr and 19% Se, by kinetic energy) gives +0.15.", "A plate's most nearly longitudinal thickness vibration has a coupling k² of up to 0.1%, with the plate's normal along [111]. Along it, the static permittivity with the cell held is 16.1, and the stiffness against stretching is 130 GPa. A shear thickness vibration's k² is up to 0.1%, with the normal along [110]. Its motion is along (x, y, z) = (0.00, 0.00, 1.00), with an e of 0.09 C/m² in size and a stiffness at zero field of 37.6 GPa. The static permittivity along that normal is 16.1.", "In a film that its substrate holds in the plane, the transverse coefficient e₃₁,f, which is the charge on its faces for a stretch in the plane, is up to 0.10 C/m² in size, with the film's normal along (x, y, z) = (0.52, 0.52, 0.68). With that normal, e₃₁,f is −0.10 C/m² for a stretch along (x, y, z) = (0.71, −0.71, 0.00), against −0.08 for one across that. Of the −0.10, +0.14 comes from the electrons with the atoms held, and −0.24 from the atoms' shifts, to which the vibration at 285 cm⁻¹ (47% V, 34% Cr and 19% Se, by kinetic energy) gives −0.14. The harvesting figure e₃₁,f²/ε is up to 0.07 GPa, with the normal along (x, y, z) = (0.52, 0.52, 0.68), where the film's relative permittivity is 16.1.", "In size, the largest longitudinal d is 1.4 pC/N, along [111]. The largest voltage coefficient g of a plate with electrodes on its faces, which is d over the free crystal's permittivity, both along its normal, is 9.5 mV m/N, along [111]. The largest shear coefficient of any cut is 2.4 pC/N in size, with the field along [001], and the shear in the plane normal to the field. The crystal isn't polar, so an equal pressure on all sides gives no polarisation.", "A run warned that its k-mesh is coarse for the Berry phase, since the states at two neighbouring points overlap by only 0.67. So e and the figures that follow from it may be off, by an amount that we haven't tested.", "A comparison in PBEsol, with a U of 2.8 eV on Cr and 2.4 eV on V, on the crystal relaxed again, gave no result. In PBEsol+U the gap is only 0.06 eV, under our limit of 0.1 eV, below which the response to a field may not be converged. That relaxation, and any run in PBEsol with phonons or Berry phases, count in this record's times, but not in its values.", "The remaining notes are on the crystal's structure and ground state.", "Without a U, the gap in r²SCAN of a compound with moments on an open d shell can be several times too narrow."]}, "run_times": {"this_property": ["r²SCAN finite-difference Γ-point phonons with their ground state (14 atoms, 5×5×5 k-mesh, spin-polarised): 3.7 min on 16 vCPUs (Intel Xeon).", "r²SCAN single point with Berry-phase polarisation, 2 runs (14 atoms, spin-polarised): 33 s (5×5×5 k-mesh) and 86 s (6×6×6 k-mesh) on 4 vCPUs (Intel Xeon).", "r²SCAN single point with Berry-phase polarisation, 10 runs (14 atoms, spin-polarised): from 24 s to 78 s (both of those: 5×5×5 k-mesh) on 16 vCPUs (Intel Xeon), summing to 7.7 min.", "HSE06 single point (14 atoms, 3×3×3 k-mesh, spin-polarised): 34 s on 16 vCPUs (Intel Xeon).", "HSE06 DFPT permittivity and Born charges with their ground state (14 atoms, 3×3×3 k-mesh, 6×6×6 k-mesh for the field's response in a reduced basis, 2×2×2 k-mesh for the exact exchange in that response, spin-polarised): 21 min on 32 vCPUs (Intel Xeon).", "PBEsol+U single point, 16 runs (14 atoms, spin-polarised): from 9 s (3×3×3 k-mesh) to 53 s (7×7×7 k-mesh) on 4 vCPUs (Intel Xeon), summing to 6.5 min.", "PBEsol+U search for the lowest filling of the orbitals, 2 runs (14 atoms, 2×2×2 k-mesh, spin-polarised, light settings): 15 to 17 s each on 4 vCPUs (Intel Xeon).", "PBEsol+U relaxation (14 atoms, 4×4×4 k-mesh, spin-polarised, 5 steps): 24 s on 4 vCPUs (Intel Xeon).", "PBEsol+U relaxation (14 atoms, 5×5×5 k-mesh, spin-polarised, 2 steps): 14 s on 16 vCPUs (Intel Xeon).", "PBEsol+U single point with band energies (14 atoms, 7×7×7 k-mesh, bands at 34 k-points, spin-polarised): 26 s on 16 vCPUs (Intel Xeon).", "PBEsol+U single point with band energies, 3 runs (14 atoms, 7×7×7 k-mesh, spin-polarised): from 60 s (bands at 4 k-points) to 90 s (bands at 19 k-points) on 4 vCPUs (Intel Xeon), summing to 3.9 min.", "Together these used 16 vCPU-hours."]}}